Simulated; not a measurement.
{"series": "Pt on C's site in 4H-SiC, at each charge, as a scatterer of heat", "what_changes": "the charge", "about": "These values are gathered from the members' own records, and the series may have further members that aren't given here. A pair of members is compared in the methods that have both. The methods disagree on it if two put it in opposite orders, each by more than any stated margin, and it's otherwise too close to tell if one is within that margin. Signs are counted likewise. A percentage is null where the mean size is within the margin. Agreement between methods doesn't show that they're right.", "quantities": [{"quantity": "the thermal resistivity that 1e20 defects per cm³ add at 300 K, in m K/kW", "methods_and_checks": ["Each value is from VASP's force constants in that method, our T-matrix for one defect, and phono3py's Boltzmann equation, with our own sum over the three lowest branches. HSE06 and PBEsol take part of their force constants from r²SCAN, so the three aren't independent. Scattering by free carriers is left out, and for dopants that give them the measured added resistivity is typically four times r²SCAN's. For other impurities r²SCAN's is typically off by a factor of 1.6, either way. Both missed our pass mark of 1.5. Defects nearly always lower the conductivity, so the tally of signs says little here."], "members": [{"member": "a charge of +2", "note": "It's at 2a (0, 0, 0.1874).", "r²SCAN": 6.84, "HSE06": 6.75, "PBEsol": 7.19}, {"member": "a charge of 0", "note": "It's at 2a (0, 0, 0.1874).", "r²SCAN": 7.14, "HSE06": 7.08, "PBEsol": 7.62}], "agreement": {"all methods": {"on_each_member's_sign": {"agree": 2, "disagree": 0}, "on_each_pair's_order": {"agree": 1, "disagree": 0}}, "HSE06 against r²SCAN": {"on_each_member's_sign": {"agree": 2, "disagree": 0}, "on_each_pair's_order": {"agree": 1, "disagree": 0}, "mean_difference": -0.075, "mean_absolute_difference_as_percent_of_the_mean_size": 1.1, "mean_absolute_difference_in_changes_between_members_as_percent_of_their_mean_size": 10.0}, "PBEsol against r²SCAN": {"on_each_member's_sign": {"agree": 2, "disagree": 0}, "on_each_pair's_order": {"agree": 1, "disagree": 0}, "mean_difference": 0.415, "mean_absolute_difference_as_percent_of_the_mean_size": 5.9, "mean_absolute_difference_in_changes_between_members_as_percent_of_their_mean_size": 43.3}}}, {"quantity": "the fall in the conductivity, as a mean over directions, at 300 K with 1e20 defects per cm³, in per cent", "methods_and_checks": ["Each value is from VASP's force constants in that method, our T-matrix for one defect, and phono3py's Boltzmann equation, with our own sum over the three lowest branches. HSE06 and PBEsol take part of their force constants from r²SCAN, so the three aren't independent. Scattering by free carriers is left out, and for dopants that give them the measured added resistivity is typically four times r²SCAN's. For other impurities r²SCAN's is typically off by a factor of 1.6, either way. Both missed our pass mark of 1.5. Defects nearly always lower the conductivity, so the tally of signs says little here."], "members": [{"member": "a charge of +2", "note": "It's at 2a (0, 0, 0.1874).", "r²SCAN": 73.8, "HSE06": 75.4, "PBEsol": 74.9}, {"member": "a charge of 0", "note": "It's at 2a (0, 0, 0.1874).", "r²SCAN": 74.6, "HSE06": 76.3, "PBEsol": 75.9}], "agreement": {"margin": 1.0, "all methods": {"on_each_member's_sign": {"agree": 2, "disagree": 0}, "on_each_pair's_order": {"agree": 0, "disagree": 0, "too_close_to_tell": 1}}, "HSE06 against r²SCAN": {"on_each_member's_sign": {"agree": 2, "disagree": 0}, "on_each_pair's_order": {"agree": 0, "disagree": 0, "too_close_to_tell": 1}, "mean_difference": 1.65, "mean_absolute_difference_as_percent_of_the_mean_size": 2.2, "mean_absolute_difference_in_changes_between_members_as_percent_of_their_mean_size": null}, "PBEsol against r²SCAN": {"on_each_member's_sign": {"agree": 2, "disagree": 0}, "on_each_pair's_order": {"agree": 0, "disagree": 0, "too_close_to_tell": 1}, "mean_difference": 1.2, "mean_absolute_difference_as_percent_of_the_mean_size": 1.6, "mean_absolute_difference_in_changes_between_members_as_percent_of_their_mean_size": null}}}, {"quantity": "the guest's mean stiffness against being moved alone, as a change in per cent from that of the atom that it replaces", "methods_and_checks": ["Each value is from VASP's force constants in that method, our T-matrix for one defect, and phono3py's Boltzmann equation, with our own sum over the three lowest branches. HSE06 and PBEsol take part of their force constants from r²SCAN, so the three aren't independent. Scattering by free carriers is left out, and for dopants that give them the measured added resistivity is typically four times r²SCAN's. For other impurities r²SCAN's is typically off by a factor of 1.6, either way. Both missed our pass mark of 1.5."], "members": [{"member": "a charge of +2", "note": "It's at 2a (0, 0, 0.1874).", "r²SCAN": -15.0, "HSE06": -21.0, "PBEsol": -17.0}, {"member": "a charge of 0", "note": "It's at 2a (0, 0, 0.1874).", "r²SCAN": -11.0, "HSE06": -14.0, "PBEsol": -12.0}], "agreement": {"margin": 2.0, "all methods": {"on_each_member's_sign": {"agree": 2, "disagree": 0}, "on_each_pair's_order": {"agree": 1, "disagree": 0}}, "HSE06 against r²SCAN": {"on_each_member's_sign": {"agree": 2, "disagree": 0}, "on_each_pair's_order": {"agree": 1, "disagree": 0}, "mean_difference": -4.5, "mean_absolute_difference_as_percent_of_the_mean_size": 34.6, "mean_absolute_difference_in_changes_between_members_as_percent_of_their_mean_size": 75.0}, "PBEsol against r²SCAN": {"on_each_member's_sign": {"agree": 2, "disagree": 0}, "on_each_pair's_order": {"agree": 1, "disagree": 0}, "mean_difference": -1.5, "mean_absolute_difference_as_percent_of_the_mean_size": 11.5, "mean_absolute_difference_in_changes_between_members_as_percent_of_their_mean_size": 25.0}}}]}